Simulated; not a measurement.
{"formula": "Zr4Zn2N", "space_group": "Fd-3m", "property": "optical response and colour of a metal", "method": {"name": "r²SCAN", "program": "dft", "known_error": "In our tests on 21 metals, its reflectance near 633 nm missed the measured one by 4 percentage points in the median, but by 19 to 28 in copper, TiN and AuAl₂, and in an earlier test by 38 in VN."}, "notes": ["The spectrum is that of independent particles, without local fields or spin–orbit coupling. The free electrons' damping isn't calculated, but taken as 0.1 eV. The transitions between bands are smeared by 0.1 eV, and their lifetimes, which would smooth peaks and dips, are left out.", "A reflectance is a flat surface's at normal incidence, and the colour is that of its mirror reflection in daylight. They and ε are means over polarisations. The film is free-standing and has that mean ε, and the sunlight is AM1.5G. The sphere is far smaller than the wavelength, and a value for a range is a mean over photon energy. The dip is the lowest clear local minimum from 390 to 750 nm, and its place is only rough.", "The lowest plasmon is taken as the first energy at which ε₁ rises through zero with an ε₂ under 2, or under 5 if that zero is sharp. The strongest peak of energy loss can lie far higher. Over 8 eV ε₁ often grazes zero, so the plasmon can be many eV wide, and another zero could have counted. Its energy hasn't been tested against measurement."], "values": {"unscreened_plasma_energy_of_free_electrons_eV": 1.69, "lowest_plasmon_eV": 15.54, "interband_onset_eV": null, "reflectance_percent": {"450 nm": 52, "550 nm": 52, "633 nm": 52, "650 nm": 53}, "permittivity_at_633_nm": {"ε1": 2.0, "ε2": 20}, "dip_in_reflectance": {"wavelength_nm": 520, "reflectance_percent": 51}, "interband_ε2": {"0.5 eV": 60, "0.75 eV": 36, "1 eV": 36, "1.25 eV": 29, "1.5 eV": 23, "2 eV": 20, "3 eV": 15, "5 eV": 6.8}, "colour_CIELAB": {"L*": 77, "a*": 1, "b*": -1, "C*": 2}, "sunlight_absorbed_by_an_opaque_piece_percent": 45, "daylight_through_a_10_nm_film_percent": 23, "absorption_of_a_small_sphere_in_water_um2_per_um3": {"400 to 700 nm": 14, "700 to 1350 nm": 5.0}, "mean_interband_ε2_from_800_to_2500_nm": 34}, "structure": {"origin_choice": 2, "cell": {"a": 12.442}, "sites": [["Zr", "16c", 0, 0, 0], ["Zr", "48f", 0.4432, 0.125, 0.125], ["Zn", "32e", 0.2132, 0.2132, 0.2132], ["N", "16d", 0.5, 0.5, 0.5]], "relaxed_in": "r²SCAN", "starting_structure": "a calculated one from the Alexandria database"}, "ground_state": {"method": "r²SCAN", "program": "dft", "energy_above_hull_meV_per_atom": 28, "magnetic_order": "none"}, "notes_on_the_results": {"notes": ["The mean ε₁ first rises through zero at 0.65 eV, but with an ε₂ of 37 that is too damped to count as a plasmon. The lowest zero that is sharp, or has little loss, is the plasmon at 15.54 eV.", "Up to 8 eV, the mean ε₂ of the transitions between bands has a local peak of 8.6 at 6.4 eV. It is already over 1 at 0.3 eV, the lowest energy that is looked at, so no onset is given. A clear window, in which it stays under 1 just above the plasmon, is looked for only where the plasmon lies under 5 eV.", "The absorption of a small sphere of it in water has no strong, clear peak between 0.5 and 5 eV, but rises to 65 μm² per μm³ by 5 eV. The sphere's plasmon needs ε₁ near −3.5 and a small ε₂."]}, "run_times": {"this_property": ["r²SCAN single point with independent-particle optics (28 atoms, 5×5×5 k-mesh, 377 bands, k·p interpolation between the k-points): 2.6 min on 4 vCPUs (AMD EPYC)."]}}